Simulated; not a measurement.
{"formula": "Na6OTe2", "space_group": "P-3m1", "property": "relaxed structure and formation energy", "method": {"name": "r²SCAN", "program": "dft", "known_error": "On compounds other than oxides and halides in our tests, it missed measured formation enthalpies by 0.06 eV per atom and volumes by 1.6% on average. Its competing phases and elements may have used any of our builds. Put on one zero, their energies agreed within 0.13 meV per atom in nine of ten, but about one magnetic run in fifty ended in another state."}, "notes": ["A learned potential took the relaxation's first steps, and DFT finished it. No distortion of lower symmetry was looked for, except any that an order of spins or orbitals brings, so the crystal may be unstable against one.", "The values with spin–orbit coupling rest on a further run, with no atom moved. All the others leave it out.", "The hull is built from a list of measured and predicted phases of these elements, in the same method. Most of those were relaxed by a learned potential and then loosely by DFT, which in a few left the potential's cell as it was.", "The formation energy is relative to bcc Na, O₂ molecules and trigonal Te.", "Our list of phases has no other structure of this formula, so none was compared.", "The gap in r²SCAN is typically 20 to 30% too narrow, by our tests.", "With spin–orbit coupling a gap in r²SCAN is usually too narrow, so it needn't be nearer the real one than the gap without."], "values": {"formation_energy_eV_per_atom": -1.182, "energy_above_hull_meV_per_atom": 22, "cohesive_energy_eV_per_atom": 2.72, "band_gap_eV": 2.01, "gap_is_direct": false, "least_direct_gap_eV": 2.06, "density_g_per_cm3": 3.25, "volume_Å3_per_atom": 23.24, "magnetic_order": "none", "formation_energy_with_spin_orbit_eV_per_atom": -1.178, "band_gap_with_spin_orbit_eV": 1.91, "least_direct_gap_with_spin_orbit_eV": 1.91, "dimensions_of_bonding": 3, "is_polar": false, "nearest_neighbours_Å": {"Na–O": 2.27, "Na–Te": 3.25}, "neighbours": {"Na": "1 O at 2.27 Å, 6 Na (2 at 3.01, 2 at 3.40 and 2 at 3.41 Å) and 4 Te (1 at 3.25, 1 at 3.28 and 2 at 3.42 Å)", "O": "6 Na at 2.27 Å [ONa₆ octahedron, angles 83 to 97°]", "Te": "12 Na (3 at 3.25, 3 at 3.28 and 6 at 3.42 Å) [TeNa₁₂ anticuboctahedron]"}, "lowest_mixture_of_other_formulas": [{"formula": "Na2Te", "space_group": "Fm-3m", "share_of_atoms": 0.667, "formation_energy_eV_per_atom": -1.128, "structure_is_from": "the Materials Project"}, {"formula": "Na2O", "space_group": "Fm-3m", "share_of_atoms": 0.333, "formation_energy_eV_per_atom": -1.356, "structure_is_from": "the Materials Project"}], "energy_above_that_mixture_meV_per_atom": 22}, "structure": {"cell": {"a": 6.813, "c": 5.204}, "sites": [["Na", "6i", 0.1665, 0.8335, 0.2185], ["O", "1a", 0, 0, 0], ["Te", "2d", "1/3", "2/3", 0.7217]], "relaxed_in": "r²SCAN", "before_relaxation": {"source": "a calculated one from the Alexandria database", "space_group": "P-3m1", "cell": {"a": 6.888, "c": 5.244}, "sites": [["Na", "6i", 0.1666, 0.8334, 0.2199], ["O", "1a", 0, 0, 0], ["Te", "2d", "1/3", "2/3", 0.7203]]}}, "notes_on_the_results": {"notes": ["Through its 1 O and 4 Te, Na shares faces with 4 Na, edges with 8 Na, and corners with 21 Na (Na–O/Te–Na 106 to 180°).", "The relaxed crystal is itself among the listed phases, one from Alexandria.", "No moments survive from a start with parallel spins.", "The band gap is indirect, from K to Γ. The least direct gap lies at Γ."]}, "run_times": {"relaxation_and_ground_state": ["The learned potential PET-MAD, first guess at the structure, which DFT may not use (9 atoms): 9 s on 4 vCPUs (Intel Xeon).", "r²SCAN single point, 3 runs (9 atoms): from 5 s (36 k-points) to 17 s (60 k-points, spin-polarised) on 4 vCPUs (Intel Xeon), summing to 34 s.", "r²SCAN relaxation (9 atoms, 60 k-points, 4 steps): 11 s on 4 vCPUs (Intel Xeon).", "r²SCAN single point with band energies, 2 runs (9 atoms, 60 k-points): 7 s (bands at 6 k-points) and 16 s (bands at 50 k-points) on 4 vCPUs (Intel Xeon).", "r²SCAN+SOC single point with band energies (9 atoms, 36 k-points, bands at 8 k-points): 24 s on 4 vCPUs (Intel Xeon).", "r²SCAN+SOC single point with band energies (9 atoms, 36 k-points, with a search for the band edges over many further k-points): 5 s on 16 vCPUs (AMD EPYC).", "Together these used 8.1 vCPU-minutes."]}}